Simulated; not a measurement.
{"formula": "PbS2O3", "space_group": "Pbca", "property": "refractive index and optical absorption", "method": {"name": "r²SCAN+rVV10 by independent particles, moved to HSE06's gap, without excitons, local fields, phonons or spin–orbit coupling", "program": "dft", "known_error": "In our tests on 54 crystals with direct gaps over 1.2 eV, it missed the refractive index measured below the gap by 3% on average, while Abbe numbers were about a quarter too high, and absorption near the edge was often only half the measured."}, "notes": ["Local fields would lower the index and the absorption most for light polarised perpendicular to its layers. In our tests on four layered semiconductors, that index less the one within the layers was 0.2 to 0.6 too high, so a large birefringence may be half the real one, and a small one many times too small or of the wrong sign. If p, d or f levels of Pb form a band edge, spin–orbit coupling mixes them, which can brighten a weak or forbidden transition, though not one that parity forbids.", "The onsets share the error of HSE06's gap. In our tests on 56 compounds of Tl, Pb or Bi, HSE06 without spin–orbit coupling missed the measured gap by 0.5 eV on average, and was usually too wide.", "Coordinates of k are in the reciprocal axes of the conventional cell.", "The remaining notes are on the crystal's structure and ground state.", "The gap in r²SCAN+rVV10 is typically 20 to 30% too narrow, by our tests.", "With spin–orbit coupling a gap in r²SCAN+rVV10 is usually too narrow, so it needn't be nearer the real one than the gap without."], "caution": "Some of these results are doubtful; see the notes after them.", "structure": {"cell": {"a": 6.865, "b": 16.061, "c": 7.136}, "sites": [["Pb", "8c", 0.1592, 0.1203, 0.0199], ["S", "8c", 0.1641, 0.1047, 0.4977], ["S", "8c", 0.2014, 0.7071, 0.3863], ["O", "8c", 0.0355, 0.0698, 0.3518], ["O", "8c", 0.0497, 0.1288, 0.663], ["O", "8c", 0.1768, 0.5462, 0.5446]], "relaxed_in": "r²SCAN+rVV10", "starting_structure": "a calculated one from the Materials Project"}, "values": {"refractive_index_at_long_wavelengths": 2.11, "electronic_permittivity": 4.46, "refractive_index_at_589_nm": 2.18, "refractive_index_at_589_nm_by_polarisation": {"along a": 2.18, "along b": 2.22, "along c": 2.12}, "birefringence_at_long_wavelengths": 0.092, "birefringence_at_589_nm": 0.105, "abbe_number": 24, "onset_of_direct_absorption_at_1_per_μm_eV": 4.81, "onset_above_band_gap_eV": 0.04, "onset_of_direct_absorption_at_10_per_μm_eV": 4.97, "direct_absorption_at_589_nm_per_μm": 0, "efficiency_of_an_ideal_solar_cell_0.5_μm_thick_by_direct_absorption_percent": 0.0}, "ground_state": {"method": "r²SCAN+rVV10", "program": "dft", "energy_above_hull_meV_per_atom": 81, "magnetic_order": "none"}, "notes_on_the_results": {"notes": ["Every transition is moved up by 0.74 eV, which makes the least direct gap 4.81 eV, as in HSE06. The band gap in HSE06 is 4.77 eV, and without phonons nothing is absorbed between the two.", "The transition across r²SCAN+rVV10's least direct gap, at a point near k = (0.17, 0.17, 0.28), is weak: its Kane energy 2|p|²/m is 0.33 eV, as a mean over polarisations (0.57 along a, 0.14 along b and 0.27 along c). That is summed over the 2 transitions within about 0.03 eV of the lowest. The first transition at that point whose mean Kane energy is 1 eV or more lies 0.41 eV higher.", "The polarisations' onsets lie close together: their spread, from where one reaches 1 per μm to where all do, is 0.02 eV.", "Up to 12 eV, the mean ε₂, smoothed by 0.1 eV, has peaks of 6.9 at 6.2 eV and 5.4 at 8.8 eV.", "Spin–orbit coupling, which is left out, narrows the least direct gap by 0.69 eV, and may move the onsets by as much.", "The remaining notes are on the crystal's structure and ground state.", "The ground state's band edges weren't searched for again with spin–orbit coupling, so its gap with that may be too wide."]}, "run_times": {"this_property": ["HSE06 single point with band energies (48 atoms, 8 k-points, bands at 6 k-points): 80 s on 32 vCPUs (Intel Xeon).", "r²SCAN+rVV10 single point with independent-particle optics (48 atoms, 24 k-points, 335 bands, k·p interpolation between the k-points): 73 s on 16 vCPUs (AMD EPYC).", "r²SCAN+rVV10 single point with independent-particle optics (48 atoms, 24 k-points, 1 k-point for the optics, 88 empty bands): 46 s on 16 vCPUs (AMD EPYC).", "Together these used 74 vCPU-minutes."]}}